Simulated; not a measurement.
{"formula": "Ag12ZnAl6", "space_group": "R-3", "property": "relaxed structure and formation energy", "method": {"name": "r²SCAN", "program": "dft", "known_error": "On alloys and other crystals with few anions or none in our tests, it missed measured formation enthalpies by 0.05 eV per atom and volumes by 1.5% on average. Its competing phases and elements may have used any of our builds. Put on one zero, their energies agreed within 0.13 meV per atom in nine of ten, but about one magnetic run in fifty ended in another state."}, "notes": ["A learned potential took the relaxation's first steps, and DFT finished it. No distortion of lower symmetry was looked for, except any that an order of spins or orbitals brings, so the crystal may be unstable against one.", "The hull is built from a list of measured and predicted phases of these elements, in the same method. Most of those were relaxed by a learned potential and then loosely by DFT, which in a few left the potential's cell as it was.", "In our tests the cohesive energies of 22 transition metals missed by 0.4 eV per atom on average, and a compound carries its elements' errors in proportion.", "The states at the Fermi level are averaged over about 0.1 eV.", "A label such as Ag1 counts that element's sites, in the structure's order.", "The formation energy is relative to fcc Ag, hcp Zn and fcc Al.", "Our list of phases has no other structure of this formula, so none was compared."], "structure": {"cell": {"a": 12.422, "c": 6.995}, "sites": [["Ag", "18f", 0.0114, 0.1387, 0.6668], ["Ag", "18f", 0.0667, 0.5646, 0.6703], ["Zn", "3a", 0, 0, 0], ["Al", "18f", 0.0326, 0.2775, 0.329]], "relaxed_in": "r²SCAN", "before_relaxation": {"source": "a calculated one from the Alexandria database", "space_group": "R-3", "cell": {"a": 12.545, "c": 7.062}, "sites": [["Ag", "18f", 0.0101, 0.1387, 0.6664], ["Ag", "18f", 0.0661, 0.5636, 0.6706], ["Zn", "3a", 0, 0, 0], ["Al", "18f", 0.0318, 0.2765, 0.3295]]}}, "values": {"formation_energy_eV_per_atom": -0.023, "energy_above_hull_meV_per_atom": 32, "cohesive_energy_eV_per_atom": 3.05, "band_gap_eV": 0.0, "states_at_fermi_level_per_eV_per_atom": 0.24, "unenhanced_sommerfeld_coefficient_mJ_per_K2_per_mol_of_atoms": 0.56, "density_g_per_cm3": 8.11, "volume_Å3_per_atom": 16.4, "magnetic_order": "none", "dimensions_of_bonding": 3, "is_polar": false, "nearest_neighbours_Å": {"Ag–Al": 2.77, "Ag–Zn": 2.86}, "neighbours": {"Ag1": "4 Al at 2.77 to 2.88 Å, 7 Ag at 2.80 to 2.94 Å and 1 Zn at 2.86 Å [cuboctahedron]", "Ag2": "5 Al at 2.79 to 2.85 Å, 6 Ag at 2.80 to 2.94 Å and 1 Zn at 2.89 Å [cuboctahedron]", "Zn": "12 Ag (6 at 2.86 and 6 at 2.89 Å) [cuboctahedron]", "Al": "9 Ag at 2.77 to 2.88 Å and 3 Al (2 at 2.87 and 1 at 2.90 Å) [cuboctahedron]"}, "shortest_distances_of_other_pairs_Å": {"Zn–Al": 3.99}, "lowest_mixture_of_other_formulas": [{"formula": "Ag3Al", "space_group": "R3", "share_of_atoms": 0.579, "formation_energy_eV_per_atom": -0.064, "structure_is_from": "the Materials Project"}, {"formula": "AgAl", "space_group": "Pmmn", "share_of_atoms": 0.342, "formation_energy_eV_per_atom": -0.043, "structure_is_from": "Alexandria"}, {"formula": "AgZn2", "space_group": "Fd-3m", "share_of_atoms": 0.079, "formation_energy_eV_per_atom": -0.048, "structure_is_by_analogy": true}], "energy_above_that_mixture_meV_per_atom": 32}, "notes_on_the_results": {"notes": ["No lower state came from starting with parallel spins."]}, "run_times": {"relaxation_and_ground_state": ["The learned potential PET-MAD, first guess at the structure, which DFT may not use (19 atoms): 11 s on 4 vCPUs (Intel Xeon).", "r²SCAN single point, 2 runs (19 atoms): 10 s (5×5×5 k-mesh, light settings) and 56 s (32 k-points, spin-polarised) on 4 vCPUs.", "r²SCAN single point, 3 runs (19 atoms): from 6 s (5×5×5 k-mesh, spin-polarised, light settings) to 12 s (7×7×7 k-mesh) on 16 vCPUs (AMD EPYC), summing to 27 s.", "r²SCAN relaxation, 2 runs (19 atoms): 12 s (7×7×7 k-mesh, 4 steps) and 13 s (135 k-points, 6 steps) on 16 vCPUs (AMD EPYC).", "r²SCAN single point with band energies (19 atoms, 175 k-points, bands at 146 k-points): 24 s on 16 vCPUs (AMD EPYC).", "Together these used 25 vCPU-minutes."]}}